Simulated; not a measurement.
{"formula": "Ga2SbOCl7", "space_group": "P2_1/m", "property": "orbital make-up of the electronic states", "method": {"name": "r²SCAN+rVV10, with Löwdin's projections of the states", "program": "our DFT code", "known_error": "In our tests on 61 crystals, our DFT code and VASP agreed within 0.05 eV on a centre and 1 point on a share nine times in ten, but another choice of orbitals often changes a share by 10 to 60% of itself, and typically moves a centre by 0.1 eV, or by 0.3 for an early metal's d and 0.7 for a metal's p."}, "notes": ["Our DFT code projects the states on free atoms' orbitals, made orthogonal by Löwdin's method, and our own script averages over energy, so counts and shares are approximate.", "A shell's centre is the mean energy of the middle 80% of its filled states, over all its element's atoms, and its marks are the means around their 10% and 90% points. Its count includes its share of the bonds, so a formally empty shell has one too.", "What a shell has below the lowest energy that is counted, as in the 2s bands of N, O and F, is left out, so its count can be short.", "Energies are from the valence-band top, and states are counted down to −12 eV, or −17 for Ga 4s and Sb 5s. A shell may have gaps between its marks, so its centre is a mean and needn't be a level. Weight in a distant band can pull a mark far out, and the centre too.", "The shares of the highest filled and the lowest empty state are means over any states that are degenerate with them. Those within 0.3 eV can differ, since a flatter band nearby can outweigh that state.", "The rest of the states lies in shells that aren't named, such as most elements' outer s, or in no orbital, as between the atoms.", "These states are calculated without spin–orbit coupling, which would split Sb 5p.", "The remaining notes are on the crystal's structure and ground state.", "In a crystal of molecules, the gap in r²SCAN+rVV10 was typically 35 to 45% narrower than by G₀W₀ in our tests."], "structure": {"cell": {"a": 6.653, "b": 14.335, "c": 6.856, "beta": 117.08}, "sites": [["Ga", "4f", 0.1723, 0.1304, 0.0055], ["Sb", "2e", 0.3099, 0.25, 0.6731], ["O", "2e", 0.2153, 0.25, 0.9181], ["Cl", "2e", 0.9391, 0.25, 0.3964], ["Cl", "4f", 0.1758, 0.6077, 0.0791], ["Cl", "4f", 0.264, 0.0673, 0.7581], ["Cl", "4f", 0.4159, 0.1145, 0.3425]], "relaxed_in": "r²SCAN+rVV10", "starting_structure": "a calculated one from the Materials Cloud three-dimensional crystals database, as copied in the data set Massive Atomic Diversity"}, "values": {"filled_shells": {"Ga 4s": {"electrons_per_atom": 0.8, "centre_eV": -7.27, "lower_mark_eV": -14.7, "upper_mark_eV": -4.1}, "Ga 4p": {"electrons_per_atom": 0.8, "centre_eV": -2.75, "lower_mark_eV": -4.1, "upper_mark_eV": -1.5}, "Sb 5s": {"electrons_per_atom": 1.8, "centre_eV": -6.3, "lower_mark_eV": -10.1, "upper_mark_eV": -0.3}, "Sb 5p": {"electrons_per_atom": 1.6, "centre_eV": -2.89, "lower_mark_eV": -4.1, "upper_mark_eV": -0.6}, "O 2p": {"electrons_per_atom": 4.9, "centre_eV": -3.13, "lower_mark_eV": -6.5, "upper_mark_eV": -0.9}, "Cl 3p": {"electrons_per_atom": 5.3, "centre_eV": -1.46, "lower_mark_eV": -3.6, "upper_mark_eV": -0.4}}, "shares_within_0.3_eV_of_the_valence_band_top_percent": {"Cl 3p": 82, "Sb 5s": 8, "O 2p": 4, "Sb 5p": 4, "the rest": 1}, "shares_within_0.3_eV_of_the_conduction_band_bottom_percent": {"Sb 5p": 64, "Cl 3p": 25, "Ga 4p": 3, "Ga 4s": 2, "the rest": 7}, "shares_of_the_highest_filled_state_percent": {"Cl 3p": 67, "Sb 5s": 14, "O 2p": 9, "Sb 5p": 8, "Ga 4p": 1, "the rest": 1}, "shares_of_the_lowest_empty_state_percent": {"Sb 5p": 62, "Cl 3p": 22, "Ga 4p": 4, "Ga 4s": 2, "the rest": 9}}, "ground_state": {"method": "r²SCAN+rVV10", "program": "our DFT code", "energy_above_hull_meV_per_atom": 2, "magnetic_order": "none"}, "run_times": {"this_property": ["Our DFT code, r²SCAN+rVV10 single point with density of states (22 atoms, 60 k-points, 360-point k-mesh for the density of states): 69 s on 16 vCPUs (AMD EPYC)."]}}